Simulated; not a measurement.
{"formula": "Pd6Ge2S", "space_group": "P-62m", "property": "relaxed structure and formation energy", "method": {"name": "r²SCAN", "program": "dft", "known_error": "On alloys and other crystals with few anions or none in our tests, it missed measured formation enthalpies by 0.05 eV per atom and volumes by 1.5% on average. Its competing phases and elements may have used any of our builds. Put on one zero, their energies agreed within 0.13 meV per atom in nine of ten, but about one magnetic run in fifty ended in another state."}, "notes": ["A learned potential took the relaxation's first steps, and DFT finished it. No distortion of lower symmetry was looked for, except any that an order of spins or orbitals brings, so the crystal may be unstable against one.", "The hull is built from a list of measured and predicted phases of these elements, in the same method. Most of those were relaxed by a learned potential and then loosely by DFT, which in a few left the potential's cell as it was.", "In our tests the cohesive energies of 22 transition metals missed by 0.4 eV per atom on average, and a compound carries its elements' errors in proportion.", "The states at the Fermi level are averaged over about 0.1 eV.", "A label such as Pd1 counts that element's sites, in the structure's order.", "Our list of phases has no other structure of this formula, so none was compared."], "values": {"formation_energy_eV_per_atom": -0.379, "energy_above_hull_meV_per_atom": 95, "cohesive_energy_eV_per_atom": 4.3, "band_gap_eV": 0.0, "states_at_fermi_level_per_eV_per_atom": 0.33, "unenhanced_sommerfeld_coefficient_mJ_per_K2_per_mol_of_atoms": 0.78, "density_g_per_cm3": 10.06, "volume_Å3_per_atom": 14.97, "magnetic_order": "none", "dimensions_of_bonding": 3, "is_polar": false, "nearest_neighbours_Å": {"Pd–Ge": 2.47, "Pd–S": 2.55}, "neighbours": {"Pd1": "2 Ge at 2.47 Å, 2 S at 2.55 Å and 6 Pd (2 at 2.82 and 4 at 2.88 Å)", "Pd2": "1 S at 2.63 Å, 4 Ge at 2.70 Å and 6 Pd (2 at 2.82 and 4 at 2.88 Å)", "Ge": "9 Pd (3 at 2.47 and 6 at 2.70 Å)", "S": "9 Pd (6 at 2.55 and 3 at 2.63 Å)"}, "shortest_distances_of_other_pairs_Å": {"Ge–Ge": 3.31}, "lowest_mixture_of_other_formulas": [{"formula": "Pd21Ge8", "space_group": "I4_1/a", "share_of_atoms": 0.644, "formation_energy_eV_per_atom": -0.468, "structure_is_from": "the Materials Project"}, {"formula": "PdS", "space_group": "P4_2/m", "share_of_atoms": 0.222, "formation_energy_eV_per_atom": -0.467, "structure_is_from": "the Materials Project"}, {"formula": "Pd2Ge", "space_group": "P-62m", "share_of_atoms": 0.133, "formation_energy_eV_per_atom": -0.522, "structure_is_from": "the Materials Project"}], "energy_above_that_mixture_meV_per_atom": 95}, "structure": {"cell": {"a": 6.857, "c": 3.309}, "sites": [["Pd", "3f", 0.2833, 0, 0], ["Pd", "3g", 0.6163, 0, 0.5], ["Ge", "2c", "1/3", "2/3", 0], ["S", "1b", 0, 0, 0.5]], "relaxed_in": "r²SCAN", "before_relaxation": {"source": "a calculated one from the Alexandria database", "space_group": "P-62m", "cell": {"a": 6.966, "c": 3.271}, "sites": [["Pd", "3f", 0.2814, 0, 0], ["Pd", "3g", 0.616, 0, 0.5], ["Ge", "2c", "1/3", "2/3", 0], ["S", "1b", 0, 0, 0.5]]}}, "notes_on_the_results": {"notes": ["The formation energy is relative to fcc Pd (ferromagnetic in r²SCAN, unlike the real metal; the moments lower that metal by about 10 meV per Pd atom), diamond Ge and orthorhombic S₈.", "No lower state came from starting with parallel spins."]}, "run_times": {"relaxation_and_ground_state": ["The learned potential PET-MAD, first guess at the structure, which DFT may not use (9 atoms): 9 s on 4 vCPUs (Intel Xeon).", "r²SCAN single point, 5 runs (9 atoms): from 8 s (112 k-points, spin-polarised) to 16 s (735 k-points) on 4 vCPUs, summing to 54 s.", "r²SCAN relaxation (9 atoms, 396 k-points, 7 steps): 17 s on 4 vCPUs (AMD EPYC).", "r²SCAN relaxation (9 atoms, 735 k-points, 4 steps): 6 s on 16 vCPUs (AMD EPYC).", "r²SCAN single point with band energies (9 atoms, 432 k-points, bands at 162 k-points): 22 s on 16 vCPUs (Intel Xeon).", "Together these used 13 vCPU-minutes."]}}